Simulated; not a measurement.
{"fragment": "PF", "formula": "PF", "face": "RuAl(100)", "about": "Part of a network of reactions for the thermal atomic layer deposition of RuAl on itself. The slab was cut from the crystal at rev-vdW-DF2's lattice (a = 2.993 Å), and is 8.8 Å thick, with its lowest 57% of atoms held and Al outermost. In rev-vdW-DF2 it had the lowest surface energy of 8 endings of 5 low-index faces that aren't polar, each in its smallest cell, at chemical potentials midway between those of the film's equilibria with its two neighbouring solids. In rev-vdW-DF2's tests of this slab with Cl, CO and an adatom, a finer k-mesh than the energies' moved an energy of adsorption by up to 0.02 eV (0.9%), a wider cell (where the site was the same) by 0.02 eV (0.9%), and more held layers by 0.02 eV (1.2%), where the percentages are of those energies' mean size.", "method": "Plane-wave PAW DFT. rev-vdW-DF2 made the structures and vibrations, from starts that learned potentials proposed, and r²SCAN+rVV10, optB88-vdW and RPBE are single points on those structures. optB88-vdW is close kin to rev-vdW-DF2, so their agreement shows little, and RPBE has no dispersion, so it binds large fragments too weakly. A star marks what is adsorbed. Each fragment is alone in its cell on a clean face, where a film that grows is crowded and rough. Energies are electronic, with no zero-point energy unless they say so. The slab is Al48Ru36, with its lowest 48 atoms held, in a cell of 1.07 nm² by 25 Å, with a dipole correction. Its k-mesh is 2×2 shifted for structures and 3×3 for energies, which are extrapolated from a Gaussian smearing of 0.2 eV. Each energy had a search for lower electronic states. rev-vdW-DF2's also tested for a magnet, and the other methods have spin only where it found one. Free molecules and solids were relaxed in rev-vdW-DF2 too, in cells and meshes of their own, and each method has one cutoff for them and the slab. Atoms count as bonded within 1.22 times the sum of their covalent radii plus 0.1 Å, and hollows of different stacking aren't told apart. Wavenumbers are with the slab held still, so by the reduced mass the stretch of a bond to one of its atoms is too low, by up to about half where that atom is much the lighter.", "search": "The learned potential PET-MAD relaxed 40 starts, which were made by docking it at random sites. It then tried 16 changes to the lowest. Another learned potential relaxed 48 more starts. DFT relaxed 2 of the proposed structures.", "known_errors": ["Against 9 binding energies of H, O and small molecules on Ru, Rh and Ir, derived from measurements, the mean absolute error was 0.33 eV (29% of the mean size) in rev-vdW-DF2, 0.49 (43%) in r²SCAN+rVV10, 0.33 (29%) in optB88-vdW and 0.29 (25%) in RPBE. In rev-vdW-DF2, all of them were too strong. RPBE's error is mostly that of NH₃ and two alkanes, which it binds too weakly or not at all. In rev-vdW-DF2, 7 differences between them of over 0.2 eV (0.61 on average) were 25% off, and 100% had the right sign. So rev-vdW-DF2 missed our pass mark (0.2 eV and 25%, with differences under 50% off and 85% right in sign). Trends between faces are barely tested. No measured case had a halogen, a precursor or a large ligand, or was on Mo or a compound.", "A random 75 early fragments were searched again, about three times as hard and from another seed. In rev-vdW-DF2 that found a state over 0.1 eV lower (3% of a mean formation energy) in 6 of them, by at most 0.8 eV. The larger ones among them had had about 50 to 65 starts on PET-MAD, where later ones have 112."], "first_starts_that_became_something_else_on_PET-MAD": {"F* + P*": 29}, "formation_energy_eV": {"reaction": "HF(g) + PH3(g) → PF* + 2 H2(g)", "rev-vdW-DF2": -1.13, "r²SCAN+rVV10": -0.95, "optB88-vdW": -1.17, "RPBE": -0.86, "range": "0.31 eV, 30% of their mean size (0.22 eV without RPBE)", "signs": "agree"}, "in_rev-vdW-DF2": {"bonded": "P to 4 Al", "bonds_to_the_slab_Å": {"P2–Al(s)": [2.55, 2.55, 2.55, 2.55]}, "own_bonds_Å": {"F1–P2": 1.68}, "bader_charge_e": -1.6, "bader_charges_e": {"F1": -0.8, "P2": -0.8}, "work_function_eV": {"clean": 3.36, "with_it": 4.35}, "largest_move_of_a_slab_atom_Å": 0.23, "wavenumbers_cm-1": "64 65 189 239 240 617", "structure_Å": "F1 0.00 0.00 3.38; P2 0.00 0.00 1.70; Al(s) -1.95 -0.38 0.10; Al(s) -0.39 1.95 0.10; Al(s) 1.95 0.39 0.10; Al(s) 0.39 -1.94 0.10"}, "doubts": ["Some of these results are doubtful; see the notes after them."], "notes_on_the_results": {"doubts": ["In DFT 1 of its 2 starts didn't stay whole, and the lowest of those became F* + P*, so this minimum may be a high and short-lived one, whose energy is no guide to how strongly the face binds it."]}, "run_times": ["a search for a fragment's poses with the learned potential PET-MAD (86 atoms): 139 s on 16 vCPUs (Intel Xeon).", "relaxations with a learned potential, and not DFT (86 atoms): 5 s on one shared H100.", "rev-vdW-DF2 relaxation of a slab, 3 runs (84 to 86 atoms): 28 to 183 s each on 16 vCPUs (AMD EPYC, Intel Xeon).", "rev-vdW-DF2 single point on a slab, with a search for lower electronic states, 3 runs (84 to 86 atoms): 19 to 439 s each on 16 vCPUs (AMD EPYC, Intel Xeon).", "r²SCAN+rVV10 single point on a slab, with a search for lower electronic states, 2 runs (84 to 86 atoms): 89 to 99 s each on 16 vCPUs (AMD EPYC).", "optB88-vdW single point on a slab, with a search for lower electronic states, 2 runs (84 to 86 atoms): 36 to 42 s each on 16 vCPUs (AMD EPYC).", "RPBE single point on a slab, with a search for lower electronic states, 2 runs (84 to 86 atoms): 21 to 24 s each on 16 vCPUs (AMD EPYC).", "rev-vdW-DF2 force constants of an adsorbate by finite differences in the DFT code (86 atoms): 147 s on 16 vCPUs (AMD EPYC)."]}